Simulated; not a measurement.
{"formula": "Nb5Ga13", "space_group": "Cmmm", "property": "Seebeck coefficient against doping and temperature", "of": {"carriers": "electrons"}, "method": {"name": "Boltzmann equation at a constant relaxation time, on HSE06's bands with spin–orbit coupling, as our own script fitted them to its levels and r²SCAN's", "program": "The DFT code and BoltzTraP2 26.3.1", "known_error": "In our tests on five undoped semimetals at 300 K, it had the wrong sign in two, and missed the measured coefficients by 8 to 79 μV/K, while it gave another, Fe₂VAl, a false gap of about 1 eV. In later tests with the DFT code on ScAs and WSi₂, whose bands overlap by over 1 eV, it had the right signs, and missed their small coefficients by up to 7 μV/K. Our only test on a doped crystal whose bands overlap by over 0.1 eV in r²SCAN was Cu₃SbSe₄, which is really a semiconductor, and there it missed measured coefficients by up to 370 μV/K. Our checks add no k-points between the lines that a note describes, so a value can occasionally be off by several times what they show, above all where many bands cross near an edge, as in a supercell."}, "notes": ["Each mass is that of one parabolic band with as many electrons and the same conductivity or Seebeck coefficient. Those are of the electrons alone, and count the undoped crystal's own among them. The Seebeck mass is null where no such band was found.", "The values without an axis are for grains of all orientations side by side.", "While one sign of carrier conducts, the coefficient depends on how the relaxation time changes with energy, and not on its length. The second set of values has scattering in proportion to the density of states, which in doped crystals missed measurements by more, nearly always falling short, and sometimes had the wrong sign. Among undoped semimetals it had the measured sign in CoSi, NbP, NbAs, TaAs and ScAs, but on r²SCAN's bands not in Fe₂VAl.", "Doping only moves the Fermi level in the static crystal's bands, which is crude at 10²¹ per cm³. Phonon drag and polarons are left out, and whether the crystal can be so doped or so heated isn't calculated."], "caution": "Some of these results are doubtful; see the notes after them.", "values": {"net_doping_per_cm3": [1e+18, 1e+19, 1e+20, 1e+21], "seebeck_coefficient_microvolt_per_K": {"300 K": [10, 10, 10, 9], "600 K": [19, 19, 19, 19], "900 K": [28, 28, 28, 30]}, "seebeck_coefficient_with_scattering_by_density_of_states_microvolt_per_K": {"300 K": [-5, -5, -5, -3], "600 K": [-4, -4, -4, -3], "900 K": [0, 0, 0, 1]}, "seebeck_coefficient_by_axis_microvolt_per_K": {"a": {"300 K": [14, 14, 14, 14], "600 K": [29, 29, 29, 30], "900 K": [43, 43, 43, 45]}, "b": {"300 K": [16, 16, 16, 9], "600 K": [21, 21, 21, 18], "900 K": [25, 25, 25, 27]}, "c": {"300 K": [6, 6, 6, 6], "600 K": [12, 12, 12, 13], "900 K": [18, 18, 18, 20]}}, "conductivity_over_relaxation_time_1e18_per_ohm_m_s": {"300 K": [180, 180, 180, 160], "600 K": [180, 180, 180, 160], "900 K": [180, 180, 180, 160]}, "conductivity_over_relaxation_time_by_axis_1e18_per_ohm_m_s": {"a": {"300 K": [190, 190, 190, 160], "600 K": [190, 190, 190, 160], "900 K": [190, 190, 190, 160]}, "b": {"300 K": [85, 85, 84, 74], "600 K": [85, 85, 84, 77], "900 K": [85, 85, 84, 77]}, "c": {"300 K": [270, 270, 270, 250], "600 K": [270, 270, 260, 250], "900 K": [260, 260, 260, 250]}}, "undoped_seebeck_coefficient_microvolt_per_K": {"300 K": 10, "600 K": 19, "900 K": 28}, "undoped_seebeck_coefficient_with_scattering_by_density_of_states_microvolt_per_K": {"300 K": -5, "600 K": -4, "900 K": 0}, "undoped_seebeck_coefficient_by_axis_microvolt_per_K": {"a": {"300 K": 14, "600 K": 29, "900 K": 43}, "b": {"300 K": 16, "600 K": 21, "900 K": 25}, "c": {"300 K": 6, "600 K": 12, "900 K": 18}}, "undoped_conductivity_over_relaxation_time_1e18_per_ohm_m_s": {"300 K": 180, "600 K": 180, "900 K": 180}, "undoped_conductivity_over_relaxation_time_by_axis_1e18_per_ohm_m_s": {"a": {"300 K": 190, "600 K": 190, "900 K": 190}, "b": {"300 K": 85, "600 K": 85, "900 K": 85}, "c": {"300 K": 270, "600 K": 270, "900 K": 260}}, "undoped_carriers_of_each_sign_per_cm3": {"300 K": 3.2e+21, "600 K": 3.2e+21, "900 K": 3.3e+21}, "fermi_level_above_the_conduction_band_bottom_eV": {"300 K": [1.54, 1.54, 1.55, 1.62], "600 K": [1.55, 1.55, 1.55, 1.62], "900 K": [1.56, 1.56, 1.56, 1.63]}, "conductivity_mass_in_electron_masses": {"300 K": [1.8, 1.8, 1.8, 1.9], "600 K": [1.8, 1.8, 1.8, 1.9], "900 K": [1.8, 1.8, 1.8, 2.0]}, "seebeck_mass_in_electron_masses": {"300 K": [null, null, null, null], "600 K": [null, null, null, null], "900 K": [null, null, null, null]}, "overlap_of_these_bands_eV": 2.36}, "structure": {"cell": {"a": 3.767, "b": 40.385, "c": 3.757}, "sites": [["Nb", "2a", 0, 0, 0], ["Nb", "4i", 0, 0.2161, 0], ["Nb", "4j", 0, 0.392, 0.5], ["Ga", "2c", 0.5, 0, 0.5], ["Ga", "4i", 0, 0.1116, 0], ["Ga", "4i", 0, 0.3354, 0], ["Ga", "4i", 0, 0.4455, 0], ["Ga", "4j", 0, 0.0547, 0.5], ["Ga", "4j", 0, 0.164, 0.5], ["Ga", "4j", 0, 0.2717, 0.5]], "relaxed_in": "r²SCAN", "starting_structure": "a measured one from the Crystallography Open Database"}, "ground_state": {"method": "r²SCAN", "program": "dft", "energy_above_hull_meV_per_atom": 0, "magnetic_order": "none"}, "notes_on_the_results": {"notes": ["The bands are r²SCAN's, corrected by a fit to HSE06's own levels at 39 k-points. Near the edges the fit misses a point that is left out of it by about 6 meV, on average.", "The bands have an overlap of 2.36 eV, against an overlap of 2.05 eV in r²SCAN with spin–orbit coupling. A narrow gap or an overlap can change much with the method, and these results with it.", "The sums count the calculated bands' states within 1.2 eV of the band edges, with BoltzTraP2's limit on the Fermi function's argument (fd._FD_XMAX) set to 60. For the second set, our script finds the mean squared velocity at each energy in bins of 0.005 meV, on up to eight randomly shifted k-meshes.", "BoltzTraP2 interpolated the bands from 3,649 k-points that symmetry leaves distinct, and misses further points in and around the overlap by about 5 meV. The crystal's lattice planes lie up to 20.2 Å apart, so each k-point near a band edge was put on a line of 16 across the zone, at right angles to those planes. As a check, the sums were repeated with lines of half as many, and with a Fourier series that is smoother from one line to the next, and on a coarser mesh of the interpolated bands, each time with other random shifts. That changes the given tables of Seebeck coefficients and conductivities by 4% or less, with a coefficient's size taken as at least 86 μV/K and at most 500.", "If the real crystal has a gap, even HSE06 may leave it too narrow or closed, since the structure was relaxed without one, which can move the bonds that set it.", "The undoped crystal's own electrons and holes change the coefficient by 10 μV/K or more up to 10²¹ per cm³ at 300 K, up to 10²¹ at 600 K and up to 10²¹ at 900 K, and the second set's often at heavier doping and lower temperature too. Those values, of which some even have their sign reversed, hang on the overlap, and on giving electrons and holes the same relaxation time.", "The undoped values hang on the overlap, and the coefficient above all on the assumption that electrons and holes have the same relaxation time. At 300 and 600 K the two sets disagree even in its sign, so the bands alone don't settle it.", "No doping that was calculated gives the coefficient the carriers' own sign, so they have no power factor."]}, "run_times": {"this_property": ["r²SCAN+SOC single point with band energies, 18 runs (18 atoms, 216 k-points): from 39 s (bands at 9 k-points) to 87 s (bands at 56 k-points) on 16 vCPUs (AMD EPYC), summing to 19 min.", "Gaussian-process model of a hybrid's correction to the bands, 3 runs: 1 to 2 s each on 4 vCPUs (AMD EPYC), summing to 4 s.", "HSE06+SOC single point with band energies, 5 runs (18 atoms, 25 k-points, bands at 6 k-points, light settings): 89 s to 1.8 min each on 32 vCPUs (AMD EPYC), summing to 8.6 min.", "r²SCAN+SOC single point with band energies, 45 runs (18 atoms, 216 k-points): from 58 s (bands at 64 k-points) to 5.5 min (bands at 65 k-points) on 16 vCPUs (Intel Xeon), summing to 94 min.", "BoltzTraP2, band interpolation and Boltzmann transport, 3 runs (18 atoms, 31 bands, 3,649 irreducible k-points): 4.1 to 5.4 min each on 16 vCPUs (AMD EPYC), summing to 14 min.", "BoltzTraP2, band interpolation and Boltzmann transport (18 atoms, 31 bands, 1,961 irreducible k-points): 70 s on 4 vCPUs (Intel Xeon).", "Together these used 39 vCPU-hours."]}}